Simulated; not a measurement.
{"formula": "Co3GaN", "space_group": "Pm-3m", "property": "orbital make-up of the electronic states", "method": {"name": "r²SCAN, with Löwdin's projections of the states", "program": "our DFT code", "known_error": "In our tests on 61 crystals, our DFT code and VASP agreed within 0.05 eV on a centre and 1 point on a share nine times in ten, but another choice of orbitals often changes a share by 10 to 60% of itself, and typically moves a centre by 0.1 eV, or by 0.3 for an early metal's d and 0.7 for a metal's p."}, "notes": ["Our DFT code projects the states on free atoms' orbitals, made orthogonal by Löwdin's method, and our own script averages over energy, so counts and shares are approximate.", "A shell's centre is the mean energy of the middle 80% of its filled states, over all its element's atoms, and its marks are the means around their 10% and 90% points. Its count includes its share of the bonds, so a formally empty shell has one too.", "What a shell has below the lowest energy that is counted, as in the 2s bands of N, O and F, is left out, so its count can be short.", "Energies are from the Fermi level, and states are counted down to −12 eV, or −17 for Ga 4s. A shell may have gaps between its marks, so its centre is a mean and needn't be a level. Weight in a distant band can pull a mark far out, and the centre too.", "Densities of states are of both spins, and are converged to about 5%, except beside narrow peaks and in dips. Those at the Fermi level are averaged over about 0.1 eV, so beside a steep edge they take in its tail.", "The rest of the states lies in shells that aren't named, such as most elements' outer s, or in no orbital, as between the atoms. Most metals' empty p shells aren't projected on, so their neighbours' counts and shares take in part of that weight.", "The remaining notes are on the crystal's structure and ground state.", "r²SCAN can give a metal moments that are too large, or that the real one lacks, and can choose the wrong order.", "r²SCAN puts the magnetic metals Cr, Fe and Co too low in energy beside many of their compounds, so this crystal's energy above the hull may be too high."], "structure": {"cell": {"a": 3.722}, "sites": [["Co", "3c", 0, 0.5, 0.5], ["Ga", "1a", 0, 0, 0], ["N", "1b", 0.5, 0.5, 0.5]], "relaxed_in": "r²SCAN", "starting_structure": "a calculated one from the Alexandria database"}, "values": {"filled_shells": {"Co 3d": {"electrons_per_atom": 7.8, "centre_eV": -2.4, "lower_mark_eV": -5.4, "upper_mark_eV": -0.8}, "Ga 4s": {"electrons_per_atom": 1.3, "centre_eV": -8.1, "lower_mark_eV": -9.8, "upper_mark_eV": -5.2}, "Ga 4p": {"electrons_per_atom": 2.4, "centre_eV": -4.26, "lower_mark_eV": -7.7, "upper_mark_eV": -2.2}, "N 2p": {"electrons_per_atom": 4.3, "centre_eV": -7.46, "lower_mark_eV": -9.3, "upper_mark_eV": -4.0}}, "states_at_the_fermi_level_per_eV_per_atom": 0.34, "mean_states_per_eV_per_atom_in_ranges_from_the_fermi_level": {"−1.5 to 0 eV": 1.0, "−0.3 to 0 eV": 0.33, "0 to 0.3 eV": 0.37, "0 to 1.5 eV": 0.63}, "shares_at_the_fermi_level_percent": {"Co 3d": 89, "N 2p": 4, "Ga 4p": 2, "Ga 4s": 2, "the rest": 3}, "states_at_the_fermi_level_per_eV_per_atom_of_its_element": {"Co 3d": 0.5, "Ga 4s": 0.034, "Ga 4p": 0.037, "N 2p": 0.067}}, "ground_state": {"method": "r²SCAN", "program": "our DFT code", "energy_above_hull_meV_per_atom": 180, "magnetic_order": "ferromagnetic"}, "notes_on_the_results": {"notes": ["Within 1.5 eV of the Fermi level the density of states, per eV and atom and averaged over about 0.1 eV, is highest (2.30) at the lower end of that range. Within 1.5 eV of the Fermi level it is lowest (0.31) at −0.30 eV."]}, "run_times": {"this_property": ["Our DFT code, r²SCAN single point with density of states (5 atoms, 10×10×10 k-mesh, 18×18×18 k-mesh for the density of states, spin-polarised): 37 s on 4 vCPUs (AMD EPYC)."]}}